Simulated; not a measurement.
{"formula": "BaAgAs", "space_group": "P6_3/mmc", "property": "point defect", "of": {"defect": "interstitial Ag"}, "method": {"name": "HSE06 supercell at one k-point, with the atoms held where r²SCAN+rVV10 left them after a search in PBEsol, and corrected for its size", "program": "VASP 6.6.1, with our DFT code for the band gap and the permittivities, and pydefect 0.10.1 for the correction"}, "notes": ["VASP then ran HSE06 on four of the defect's structures and on the perfect cell, with the atoms held. Those are the states that were stable in r²SCAN or might become so, with any other spin that lay lowest in PBEsol but that neither of the two could hold, and the hybrid hasn't tested any other charge. The valence-band top is the perfect cell's highest level, moved by r²SCAN's step from its k-point to the true top, and the gap of 0.7 eV is HSE06's by our DFT code.", "Where Ag has a partly filled d or f shell, its levels are less sure, since its structures and spins come from semilocal functionals, and a hybrid too can misplace such a shell.", "Only its likeliest places were calculated, so a lower one may have been missed. Only the nearest neighbours are listed, so longer bonds may be left out."], "caution": "Some of these results are doubtful; see the notes after them.", "values": {"host_band_gap_eV": 0.69, "stable_charges": [1, -1], "further_charges_may_be_stable": true, "transition_levels": [{"charges": "+1/-1", "above_valence_band_eV": 0.45, "below_conduction_band_eV": 0.24}]}, "structure": {"cell": {"a": 4.607, "c": 8.91}, "sites": [["Ba", "2a", 0, 0, 0], ["Ag", "2c", "1/3", "2/3", 0.25], ["As", "2d", "1/3", "2/3", 0.75]], "relaxed_in": "r²SCAN+rVV10", "starting_structure": "a measured one from the Crystallography Open Database"}, "ground_state": {"method": "r²SCAN+rVV10", "program": "our DFT code", "energy_above_hull_meV_per_atom": 0, "magnetic_order": "none"}, "notes_on_the_results": {"notes": ["Charges from +3 to −3 were calculated, in a supercell of 48 atoms whose images lie 12.0 Å apart. There, at one mean-value k-point, away from Γ, VASP relaxed 14 defect structures with PBEsol, and then, with r²SCAN+rVV10, the best at each charge that the defect held. A relaxation stops, often at its first step in the second functional, once it is predicted to gain under 4 meV more in the first or 8 meV in the second, and that gain is counted. One that runs out of steps may have up to 50 meV left. The size correction (after Kumagai and Oba) uses a static permittivity of 20 to 22 by axis, from our DFT code's perturbation theory with r²SCAN. That functional gives this crystal a direct gap of only 0.41 eV, so the permittivity is a rough one, from a coarse k-mesh that avoids the points of high symmetry.", "As the Fermi level rises through the gap, the defect's charge goes from +1 to −1. (+1/−1) lies 0.45 eV above the valence-band top and 0.24 eV below the conduction-band bottom. It takes more than one electron at once, but there the charge 0 lies 0.05 eV higher, so near that a negative U isn't shown.", "Counting from the valence-band top, the study from r²SCAN+rVV10's energies, in the same gap, has (+1/−1) at 0.39 eV.", "At a charge of +1, it has 2 As at 2.54 to 2.60 Å, 2 Ag at 2.70 to 2.73 Å and 2 Ba at 2.89 Å. At a charge of −1, it has 1 As at 2.45 Å and 3 Ag at 2.69 to 2.97 Å, and one As atom has moved 1.1 Å away from it.", "The remaining notes are on the crystal's structure and ground state.", "In r²SCAN+rVV10, a gap as narrow as this crystal's is often half the real one, or less."], "on_the_method": {"known_error": "This sort of defect wasn't checked systematically, but donors' levels deeper than 0.1 eV were 0.3 eV from measured ones on average, and anion vacancies' 0.5 eV."}}, "run_times": {"this_property": ["Our DFT code, r²SCAN single point, 2 runs (6 atoms): 6 s (75 k-points) and 8 s (320 k-points) on 4 vCPUs (AMD EPYC).", "Our DFT code, r²SCAN single point with band energies, 2 runs (6 atoms, 196 k-points): 8 s (bands at 3 k-points) and 19 s (bands at 76 k-points) on 4 vCPUs (AMD EPYC).", "Our DFT code, HSE06 single point (6 atoms, 108 k-points): 23 s on 16 vCPUs (Intel Xeon).", "Our DFT code, r²SCAN single point with band energies (6 atoms, 196 k-points, bands at 4 k-points): 10 s on 4 vCPUs (Intel Xeon).", "Our DFT code, r²SCAN DFPT permittivity and Born charges with their ground state (6 atoms, 75 k-points): 5.0 min on 4 vCPUs (Intel Xeon).", "Our DFT code, r²SCAN DFPT Γ-point phonons with their ground state (6 atoms, 75 k-points): 16 min on 4 vCPUs (Intel Xeon).", "pydefect, finite-size charge corrections, 19 runs: 2 to 4 s each on 4 vCPUs, summing to 41 s.", "Its runs, timed or not, include those on the perfect crystal, and the semilocal search for the defect's structures."]}}